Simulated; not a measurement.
{"formula": "WSi2", "space_group": "P6_222", "property": "Seebeck coefficient against doping and temperature", "of": {"carriers": "electrons"}, "method": {"name": "Boltzmann equation at a constant relaxation time, on HSE06's bands with spin–orbit coupling, as our own script fitted them to its levels and r²SCAN's", "program": "The DFT code and BoltzTraP2 26.3.1", "known_error": "In our tests on five undoped semimetals at 300 K, it had the wrong sign in two, and missed the measured coefficients by 8 to 79 μV/K, while it gave another, Fe₂VAl, a false gap of about 1 eV. In later tests with the DFT code on ScAs and WSi₂, whose bands overlap by over 1 eV, it had the right signs, and missed their small coefficients by up to 7 μV/K. In our tests on 16 doped crystals with gaps under 1 eV in r²SCAN, it missed 66 measured coefficients by 20 μV/K in the median, and nine in ten by under 70."}, "notes": ["BoltzTraP2 interpolated the bands from 214 k-points that symmetry leaves distinct, and misses further points near the edges by about 2 meV.", "In an intermetallic compound of a transition metal, HSE06 can make the gap far too wide.", "Each mass is that of one parabolic band with as many electrons and the same conductivity or Seebeck coefficient. Those are of the electrons alone, and count the undoped crystal's own among them.", "The values without an axis are for grains of all orientations side by side.", "While one sign of carrier conducts, the coefficient depends on how the relaxation time changes with energy, and not on its length. The second set of values has scattering in proportion to the density of states, which in doped crystals missed measurements by more, nearly always falling short, and sometimes had the wrong sign.", "Doping only moves the Fermi level in the static crystal's bands, which is crude at 10²¹ per cm³. Phonon drag and polarons are left out, and whether the crystal can be so doped or so heated isn't calculated.", "The remaining notes are on the crystal's structure and ground state.", "A real form can lie above another if it is made at high pressure or temperature. DFT can also misrank two forms, as r²SCAN puts rutile above anatase, and hcp Co above bcc.", "In an intermetallic compound, boride, carbide or silicide of a transition metal, the gap in r²SCAN can be too wide as well as too narrow."], "caution": "Some of these results are doubtful; see the notes after them.", "structure": {"cell": {"a": 4.58, "c": 6.609}, "sites": [["W", "3c", 0.5, 0, 0], ["Si", "6i", 0.1636, 0.3272, 0]], "relaxed_in": "r²SCAN", "starting_structure": "a calculated one from the Materials Project"}, "values": {"net_doping_per_cm3": [1e+18, 1e+19, 1e+20, 1e+21], "seebeck_coefficient_microvolt_per_K": {"300 K": [-480, -286, -137, -71], "600 K": [-177, -407, -254, -124], "900 K": [-17, -138, -308, -161]}, "seebeck_coefficient_with_scattering_by_density_of_states_microvolt_per_K": {"300 K": [-416, -220, -49, 1], "600 K": [-106, -290, -130, -24], "900 K": [70, -19, -177, -59]}, "seebeck_coefficient_by_axis_microvolt_per_K": {"a": {"300 K": [-487, -293, -144, -71], "600 K": [-218, -418, -260, -126], "900 K": [-76, -191, -318, -165]}, "c": {"300 K": [-470, -276, -125, -70], "600 K": [-106, -385, -239, -118], "900 K": [79, -46, -287, -150]}}, "conductivity_over_relaxation_time_1e18_per_ohm_m_s": {"300 K": [0.067, 0.67, 6.4, 49], "600 K": [0.19, 0.6, 5.5, 43], "900 K": [1.3, 1.4, 4.7, 38]}, "conductivity_over_relaxation_time_by_axis_1e18_per_ohm_m_s": {"a": {"300 K": [0.062, 0.63, 6.2, 52], "600 K": [0.18, 0.6, 5.6, 46], "900 K": [1.2, 1.3, 4.8, 40]}, "c": {"300 K": [0.077, 0.76, 6.8, 44], "600 K": [0.21, 0.62, 5.5, 39], "900 K": [1.5, 1.5, 4.4, 34]}}, "undoped_seebeck_coefficient_microvolt_per_K": {"300 K": -52, "600 K": -31, "900 K": -2}, "undoped_seebeck_coefficient_with_scattering_by_density_of_states_microvolt_per_K": {"300 K": -136, "600 K": 14, "900 K": 80}, "undoped_seebeck_coefficient_by_axis_microvolt_per_K": {"a": {"300 K": -80, "600 K": -77, "900 K": -62}, "c": {"300 K": -11, "600 K": 43, "900 K": 92}}, "undoped_conductivity_over_relaxation_time_1e18_per_ohm_m_s": {"300 K": 0.0012, "600 K": 0.18, "900 K": 1.3}, "undoped_conductivity_over_relaxation_time_by_axis_1e18_per_ohm_m_s": {"a": {"300 K": 0.0011, "600 K": 0.16, "900 K": 1.2}, "c": {"300 K": 0.0014, "600 K": 0.2, "900 K": 1.5}}, "undoped_carriers_of_each_sign_per_cm3": {"300 K": 9300000000000000.0, "600 K": 1.5e+18, "900 K": 1.3e+19}, "fermi_level_above_the_conduction_band_bottom_eV": {"300 K": [-0.08, -0.02, 0.08, 0.23], "600 K": [-0.19, -0.11, 0.02, 0.2], "900 K": [-0.22, -0.19, -0.05, 0.16]}, "conductivity_mass_in_electron_masses": {"300 K": [0.42, 0.42, 0.44, 0.57], "600 K": [0.49, 0.49, 0.51, 0.65], "900 K": [0.61, 0.61, 0.62, 0.74]}, "seebeck_mass_in_electron_masses": {"300 K": [0.9, 0.91, 1.2, 2.4], "600 K": [1.4, 1.4, 1.6, 2.3], "900 K": [1.9, 1.9, 1.9, 2.3]}, "highest_power_factor_over_relaxation_time_1e10_W_per_m_K2_s": {"300 K": 24, "600 K": 66, "900 K": 98}, "doping_at_that_power_factor_per_cm3": {"300 K": 1e+21, "600 K": 1e+21, "900 K": 1e+21}, "seebeck_coefficient_at_that_power_factor_microvolt_per_K": {"300 K": -71, "600 K": -124, "900 K": -161}, "with_a_coefficient_of_at_least_100_microvolt_per_K": {"highest_power_factor_over_relaxation_time_1e10_W_per_m_K2_s": {"300 K": 19}, "doping_at_that_power_factor_per_cm3": {"300 K": 3e+20}, "seebeck_coefficient_at_that_power_factor_microvolt_per_K": {"300 K": -101}}, "gap_of_these_bands_eV": 0.41}, "ground_state": {"method": "r²SCAN", "program": "dft", "energy_above_hull_meV_per_atom": 72, "magnetic_order": "none"}, "notes_on_the_results": {"notes": ["The bands are r²SCAN's, corrected by a fit to HSE06's own levels at 54 k-points. Near the edges the fit misses a point that is left out of it by about 3 meV, on average.", "The bands have a gap of 0.41 eV, against a gap of 0.10 eV in r²SCAN with spin–orbit coupling.", "Within 0.3 eV of their bottom, the conduction bands have minima at M (3 valleys), at a point near k = (0.21, 0.21, 0) (6 valleys, with one spin, 0.10 eV higher), at a point near k = (0.22, 0.21, 0) (6 valleys, with one spin, 0.13 eV higher) and at a point near k = (0.28, 0, 0.33) (12 valleys, with one spin, 0.22 eV higher). Here k is in the reciprocal axes of the conventional cell. Valleys with a barrier of under 15 meV between them count as one. Where the coupling parts the spins, a valley that is named for a point may lie beside it.", "The undoped crystal's own electrons and holes change the coefficient by 10 μV/K or more up to 10¹⁹ per cm³ at 600 K and up to 10²⁰ at 900 K, and the second set's often at heavier doping and lower temperature too. Those values hang on the gap, and on giving electrons and holes the same relaxation time.", "The undoped values hang on the gap, and the coefficient above all on the assumption that electrons and holes have the same relaxation time. At 600 and 900 K the two sets disagree even in its sign, so the bands alone don't settle it. At 300 K they hold only for a perfect crystal, since a real one's defects can outnumber so few carriers.", "The highest power factor is sought among the dopings of 10¹⁷ to 10²¹ per cm³ that give the coefficient the carriers' own sign, and leave the Fermi level within 0.5 eV of the gap. At 300, 600 and 900 K it is still rising at one of those limits. At 300 K its coefficient is under 100 μV/K in size, so the carriers' own conduction of heat would leave a poor thermoelectric.", "The remaining notes are on the crystal's structure and ground state.", "The crystal lies 72 meV per atom above another structure of this formula, a measured one (COD 1532195) in space group I4/mmm."]}, "run_times": {"this_property": ["r²SCAN+SOC single point with band energies, 5 runs (9 atoms, 245 k-points): from 8 s (bands at 8 k-points) to 24 s (bands at 149 k-points) on 16 vCPUs (AMD EPYC), summing to 65 s.", "Gaussian-process model of a hybrid's correction to the bands, 3 runs: 1 to 2 s each on 4 vCPUs (AMD EPYC), summing to 5 s.", "HSE06+SOC single point with band energies, 2 runs (9 atoms, 48 k-points, light settings): 73 s (bands at 26 k-points) and 80 s (bands at 20 k-points) on 16 vCPUs (AMD EPYC).", "BoltzTraP2, band interpolation and Boltzmann transport (9 atoms, 12 bands, 214 irreducible k-points): 8 s on 4 vCPUs (AMD EPYC).", "BoltzTraP2, band interpolation and search for valleys (9 atoms, 12 bands, 214 irreducible k-points): 4 s on 4 vCPUs (AMD EPYC).", "Together these used 59 vCPU-minutes."]}}